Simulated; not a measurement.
{"formula": "BiAs3", "space_group": "R-3m", "property": "Bader charges", "method": {"name": "r²SCAN+rVV10, with Bader's analysis of the density", "program": "our DFT code", "known_error": "In our tests on over 100 crystals, our DFT code's and VASP's mean charges of an element differed by 0.01 e in the median, and by about 0.3 e at most, in perchlorates, where our DFT code's match a calculation with all the electrons."}, "notes": ["A Bader charge is not an oxidation state: in a salt it's usually smaller, and in an alloy it also counts how the atoms share the space.", "Our own script averages the atoms' charges, and gives any maximum of the density on a bond between two like atoms of a non-metal or metalloid to those atoms.", "Electrons between the atoms, as in an electride, count as an atom's unless the density has a maximum there.", "The values leave out spin–orbit coupling."], "structure": {"cell": {"a": 7.939, "c": 11.532}, "sites": [["Bi", "6c", 0, 0, 0.2398], ["As", "18h", 0.1573, 0.8427, 0.5535]], "relaxed_in": "r²SCAN+rVV10", "starting_structure": "a calculated one, made by putting other elements into a structure from the Materials Project or the Crystallography Open Database and relaxing it with the learned potential PET-OMat"}, "values": {"mean_charges_e": {"Bi": 0.57, "As": -0.19}, "mean_basin_volumes_Å3": {"Bi": 28.3, "As": 25.5}}, "ground_state": {"method": "r²SCAN+rVV10", "program": "our DFT code", "energy_above_hull_meV_per_atom": 28, "magnetic_order": "none"}, "run_times": {"this_property": ["Our DFT code, r²SCAN+rVV10 single point with Bader charges (8 atoms, 500 k-points): 39 s on 4 vCPUs (Intel Xeon)."]}}